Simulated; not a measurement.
{"formula": "Ba2PdP2", "space_group": "C2/m", "property": "band gap", "method": {"name": "HSE06, without phonons or spin–orbit coupling", "program": "dft", "known_error": "In our tests HSE06 closed several narrow gaps, of up to 0.3 eV, and an optical one of 0.75 eV. A zero can also be false where the real crystal has a lower symmetry."}, "values": {"band_gap_eV": 0.0}, "structure": {"cell": {"a": 11.837, "b": 4.18, "c": 11.245, "beta": 107.97}, "sites": [["Ba", "4i", 0.0871, 0, 0.4036], ["Ba", "4i", 0.2974, 0, 0.8585], ["Pd", "4i", 0.4317, 0, 0.1746], ["P", "4i", 0.0331, 0, 0.9165], ["P", "4i", 0.3511, 0, 0.3497]], "relaxed_in": "r²SCAN+rVV10", "starting_structure": "a calculated one from the Alexandria database"}, "ground_state": {"method": "r²SCAN+rVV10", "program": "dft", "energy_above_hull_meV_per_atom": 58, "band_gap_eV": 0.0, "magnetic_order": "none"}, "run_times": {"this_property": ["HSE06 single point with band energies (10 atoms, 100 k-points, bands at 10 k-points): 49 s on 16 vCPUs (Intel Xeon)."]}}